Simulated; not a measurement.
{"formula": "CaNiGa5", "space_group": "P4/mmm", "property": "Bader charges", "method": {"name": "r²SCAN, with Bader's analysis of the density", "program": "our DFT code", "known_error": "In our tests on over 100 crystals, our DFT code's and VASP's mean charges of an element differed by 0.01 e in the median, and by about 0.3 e at most, in perchlorates, where our DFT code's match a calculation with all the electrons."}, "notes": ["Sites are numbered by element in the order of the structure's list, and are given only where an element's atoms differ by 0.05 e or more.", "A Bader charge is not an oxidation state: in a salt it's usually smaller, and in an alloy it also counts how the atoms share the space.", "Our own script averages the atoms' charges, and gives any maximum of the density on a bond between two like atoms of a non-metal or metalloid to those atoms.", "Electrons between the atoms, as in an electride, count as an atom's unless the density has a maximum there."], "values": {"mean_charges_e": {"Ca": 1.23, "Ni": -0.58, "Ga": -0.13}, "charges_of_unlike_sites_e": {"Ga1": -0.43, "Ga2": -0.05}, "mean_basin_volumes_Å3": {"Ca": 12.3, "Ni": 14.5, "Ga": 18.8}}, "structure": {"cell": {"a": 4.233, "c": 6.739}, "sites": [["Ca", "1a", 0, 0, 0], ["Ni", "1b", 0, 0, 0.5], ["Ga", "1c", 0.5, 0.5, 0], ["Ga", "4i", 0, 0.5, 0.3073]], "relaxed_in": "r²SCAN", "starting_structure": "a calculated one from the Alexandria database"}, "ground_state": {"method": "r²SCAN", "program": "our DFT code", "energy_above_hull_meV_per_atom": 92, "magnetic_order": "none"}, "run_times": {"this_property": ["Our DFT code, r²SCAN single point with Bader charges (7 atoms, 720 k-points): 21 s on 4 vCPUs (AMD EPYC)."]}}